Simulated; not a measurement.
{"formula": "Y2Si3O3N4", "space_group": "P-42_1m", "property": "electric field gradients and quadrupole couplings", "method": {"name": "r²SCAN", "program": "dft", "known_error": "In our tests on 74 crystals, 83 quadrupole couplings of various elements lay typically 10% from the measured ones, and within 25% four times in five, though small ones can be far off."}, "notes": ["The gradients are for atoms at rest. Vzz is the tensor's principal value of largest size. A coupling is the size of eQVzz/h, for the isotope's tabulated quadrupole moment Q (Stone, IAEA, INDC(NDS)-0833, 2021). A site's number counts its element's sites in the structure's order.", "The remaining notes are on the crystal's structure and ground state.", "The gap in r²SCAN is typically 20 to 30% too narrow, by our tests."], "caution": "Some of these results are doubtful; see the notes after them.", "values": {"sites": {"Y": {"Vzz_1e21_V_per_m2": 8.38, "asymmetry": 0.76}, "Si1": {"Vzz_1e21_V_per_m2": 0.27, "asymmetry": 0.0}, "Si2": {"Vzz_1e21_V_per_m2": 5.17, "asymmetry": 0.55}, "O1": {"Vzz_1e21_V_per_m2": 4.24, "asymmetry": 0.91, "isotope": "17O", "quadrupole_coupling_size_MHz": 2.63, "highest_NQR_line_MHz": 0.705}, "O2": {"Vzz_1e21_V_per_m2": 3.92, "asymmetry": 0.38, "isotope": "17O", "quadrupole_coupling_size_MHz": 2.43, "highest_NQR_line_MHz": 0.709}, "N": {"Vzz_1e21_V_per_m2": -1.45, "asymmetry": 0.62, "Vzz_axis": "at 66° to its shortest bond (to Si)", "isotope": "14N", "quadrupole_coupling_size_MHz": 0.718, "highest_NQR_line_MHz": 0.649}}}, "structure": {"cell": {"a": 7.591, "c": 4.903}, "sites": [["Y", "4e", 0.1702, 0.6702, 0.4965], ["Si", "2a", 0, 0, 0], ["Si", "4e", 0.3551, 0.8551, 0.0549], ["O", "2c", 0, 0.5, 0.8165], ["O", "4e", 0.3688, 0.8688, 0.7218], ["N", "8f", 0.0766, 0.1677, 0.7928]], "relaxed_in": "r²SCAN", "starting_structure": "a calculated one from the Materials Project"}, "ground_state": {"method": "r²SCAN", "program": "dft", "energy_above_hull_meV_per_atom": 26, "magnetic_order": "none"}, "notes_on_the_results": {"notes": ["By Löwdin's projections, N's p orbital along the axis of Vzz holds 1.57 electrons, and the two across it 1.49 each on average. These counts move charge from anions to cations, so they compare only between sites with like neighbours, and to about 0.03 electron. In our tests an imbalance of under 0.2 electron followed the gradient poorly.", "Where the asymmetry is near 1, Vzz's sign and axis say little."]}, "run_times": {"this_property": ["r²SCAN single point with electric field gradients (24 atoms, 128 k-points): 23 s on 4 vCPUs (AMD EPYC).", "r²SCAN single point (24 atoms, 128 k-points): 32 s on 4 vCPUs (AMD EPYC).", "Together these used 3.7 vCPU-minutes."]}}